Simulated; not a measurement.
{"material": "amorphous Ge₃₄Te₃₇Se₂₉", "nominal_atomic_percent": {"Ge": 34.0, "Se": 29.0, "Te": 37.0}, "how_its_cells_were_made": "A learned potential (a NEP) cooled 6 melts of about 100 atoms (starting temperature 1200 K) at 0.7 K/ps, under 0.3 GPa, and another, PET-MAD, annealed them. VASP, in r²SCAN+rVV10 without spin, then relaxed each glass's atoms and volume at 0 K. The melts were cooled under a load, which was chosen to bring six trial glasses near their measured densities. So fast a quench leaves more disorder than a real glass has, and the composition may really crystallise or unmix.", "cell": "Number 3 of 6. One cell's values scatter about the glass's.", "atoms_in_the_cell": {"Ge": 34, "Se": 29, "Te": 37}, "structure": {"method": "A learned potential's quench, last relaxed in r²SCAN+rVV10 by our DFT code.", "cubic_cell_side_angstrom": 14.663, "positions_angstrom": {"Ge": [[9.4, 14.21, 4.22], [10.53, 0.92, 0.84], [11.8, 10.36, 14.08], [11.6, 7.83, 7.34], [6.73, 14.02, 1.57], [0.26, 10.12, 5.32], [10.21, 2.64, 8.2], [5.5, 9.98, 7.08], [6.06, 5.42, 11.9], [2.31, 7.51, 12.74], [4.31, 14.41, 10.89], [6.2, 0.65, 4.8], [3.09, 10.8, 4.29], [9.1, 8.52, 14.64], [12.65, 14.54, 9.06], [1.93, 8.5, 8.52], [3.87, 13.35, 14.12], [4.43, 2.03, 5.88], [12.13, 5.23, 10.12], [0.43, 1.47, 6.51], [0.69, 3.67, 2.31], [7.31, 2.31, 3.31], [3.94, 3.56, 4.02], [13.34, 4.85, 7.98], [4.64, 6.81, 9.15], [7.59, 8.21, 11.31], [1.85, 0.2, 3.37], [11.22, 10.82, 5.0], [0.99, 0.68, 11.63], [5.62, 7.38, 0.24], [12.02, 14.27, 12.14], [13.42, 13.74, 14.08], [6.57, 2.31, 9.09], [8.27, 8.95, 5.87]], "Se": [[0.46, 10.22, 7.71], [14.3, 14.04, 7.43], [5.98, 8.3, 5.48], [4.11, 11.72, 6.28], [10.52, 3.51, 10.39], [4.02, 12.27, 11.83], [13.23, 0.91, 0.89], [10.43, 0.28, 8.31], [12.34, 12.61, 10.41], [1.05, 12.12, 4.23], [5.04, 13.85, 3.3], [8.03, 3.05, 7.35], [3.17, 6.86, 7.23], [8.78, 13.07, 2.22], [6.33, 12.77, 14.34], [7.76, 13.95, 5.94], [6.99, 1.66, 1.04], [7.77, 10.51, 7.66], [12.95, 9.37, 4.17], [1.97, 8.68, 4.55], [7.45, 8.14, 1.61], [2.61, 0.42, 5.89], [13.28, 1.4, 10.86], [12.51, 12.1, 0.85], [11.13, 8.82, 1.15], [2.29, 0.24, 9.68], [13.74, 6.88, 6.79], [3.8, 5.31, 10.79], [9.08, 10.31, 4.09]], "Te": [[0.95, 13.06, 12.92], [4.4, 3.4, 8.1], [1.88, 5.64, 0.32], [14.17, 1.57, 4.06], [11.77, 13.31, 4.65], [0.85, 9.56, 13.87], [6.3, 14.38, 9.16], [7.28, 6.76, 9.11], [4.38, 1.2, 13.01], [14.25, 7.14, 1.06], [9.21, 11.0, 13.5], [3.15, 2.21, 1.94], [4.59, 10.76, 2.21], [9.69, 0.25, 12.82], [4.29, 9.49, 9.47], [11.71, 3.67, 6.35], [7.11, 2.97, 11.49], [0.6, 7.33, 10.46], [11.33, 10.42, 7.54], [9.19, 6.74, 12.78], [5.32, 4.86, 14.46], [9.66, 6.75, 5.95], [13.31, 9.44, 12.15], [13.08, 5.78, 12.48], [12.88, 5.53, 2.93], [10.31, 5.21, 1.9], [1.86, 5.02, 4.39], [3.44, 8.25, 1.42], [13.45, 3.3, 13.66], [10.96, 7.54, 9.82], [8.74, 10.58, 10.79], [1.54, 2.83, 13.04], [6.32, 4.68, 3.74], [9.85, 2.1, 3.81], [0.73, 3.33, 8.38], [5.56, 8.91, 12.78], [10.18, 3.42, 14.46]]}}, "density": {"method": "The volume that VASP's r²SCAN+rVV10 gave after the learned potential's quench.", "known_error": "It was about 4% under the measured density in 32 chalcogenide glasses and films.", "g_per_cm3": 4.99}, "thermal_conductivity": {"method": "Calculated by the harmonic theory of Allen and Feldman, in r²SCAN+rVV10 without spin, by our plane-wave PAW DFT code. That relaxed the cell's atoms again at its volume, to 0.003 eV/Å, and found its force constants by perturbation theory, at 300 eV and Γ. They were interpolated to 4×4×4 wavevectors, with the long-ranged forces of the Born charges. A mode's diffusivity sums its couplings to the others by the heat flux, and we gave that sum's delta function a Gaussian's standard deviation of 0.34 meV, which is four spacings of the lower half of the modes. The modes have Bose–Einstein statistics, and the structure is frozen at every temperature. Anharmonicity, the long free paths of sound waves, any electrons' heat and a film's interfaces are left out.", "known_error": "It usually reads low, and it failed its check on changes. For about 35 chalcogenide glasses and films at room temperature, it gave a median of about 0.75 of the measured value, and 0.6 to 1.15 for eight in ten. Most bulk selenides read about 0.7, as did Ge₂Sb₂Te₅, the best-measured film, while one laboratory's films and two Te-rich glasses mostly read high. It followed the changes among bulk Ge–Ga–Se glasses, but among like tellurides it did worse than assuming none. Other temperatures are unchecked, and many such glasses soften or crystallise below 600 K.", "cautions": ["Some of these results are doubtful; see the notes after them."], "at_300_k_w_per_m_k": 0.14, "along_x_y_and_z_at_300_k_w_per_m_k": [0.182, 0.11, 0.128], "by_temperature_w_per_m_k": {"100 K": 0.129, "150 K": 0.136, "200 K": 0.138, "250 K": 0.139, "300 K": 0.14, "400 K": 0.141, "500 K": 0.141, "600 K": 0.142}, "notes_on_the_results": {"cautions": ["In this cell, some interpolated modes away from Γ are imaginary, and are left out."]}}, "dielectric_response": {"method": "Perturbation theory in r²SCAN+rVV10 by our DFT code, on one shifted k-point, with the ions' part from the harmonic modes at Γ. One soft mode can dominate that part in a cell.", "known_error": "These weren't checked against measurements, and defect levels in a quenched cell's gap can inflate them. In 99 chalcogenide cells the electronic constant was a median 6% above that of a method in VASP, and the static one 9%. In this cell, the program warned that the k-points may be too few for this response.", "electronic_dielectric_constant": 11.8, "static_dielectric_constant": 18.3, "mean_born_charges_e": {"Ge": 2.17, "Se": -1.65, "Te": -0.7}}, "run_times": ["r²SCAN+rVV10 relaxation, perturbation theory with a field and Allen–Feldman sums in our DFT code (100 atoms): 1,147 s on 16 vCPUs (AMD EPYC)."]}